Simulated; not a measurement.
{"formula": "Sr2Zn4Sn3Bi", "space_group": "P-4m2", "property": "plasma frequency and Fermi velocity", "method": {"name": "r²SCAN", "program": "The DFT code and BoltzTraP2 26.3.1", "known_error": "In our tests on 28 metals, its plasma frequencies missed the measured ones by 13% in the median and were mostly too high, most of all in the magnets Fe and FeSn, at 1.7 and 2.6 times the measured."}, "notes": ["BoltzTraP2 interpolated the bands from 3570 irreducible k-points. The sums over the Fermi surface are at 300 K, without spin–orbit coupling. The plasma frequency is Drude's, unscreened. All electrons are taken to have one mean free path λ, which isn't calculated. Correlations that make electrons heavier are left out.", "The remaining notes are on the crystal's structure and ground state.", "r²SCAN puts grey tin, the reference for Sn, about 0.1 eV per atom too far below white tin, the metal (against the real difference in Mehl et al., arXiv:2010.07168). So a metal's formation energy can be about 0.1 eV too high for each Sn atom, as our fit to measured intermetallics also finds, with a wide scatter. That changes its energy above the hull only where elemental Sn is a competing phase."], "values": {"plasma_frequency_eV": 4.62, "rms_fermi_velocity_1e5_m_per_s": 9.82, "resistivity_times_mean_free_path_1e-16_ohm_m2": 24.9, "lowest_plasma_frequency_eV": 1.3, "highest_plasma_frequency_eV": 5.58, "resistivity_times_mean_free_path_along_best_axis_1e-16_ohm_m2": 17.4, "resistivity_times_mean_free_path_along_worst_axis_1e-16_ohm_m2": 187}, "structure": {"cell": {"a": 4.756, "c": 11.163}, "sites": [["Sr", "2g", 0, 0.5, 0.2364], ["Zn", "1a", 0, 0, 0], ["Zn", "1b", 0.5, 0.5, 0], ["Zn", "2g", 0, 0.5, 0.6392], ["Sn", "1c", 0.5, 0.5, 0.5], ["Sn", "2g", 0, 0.5, 0.872], ["Bi", "1d", 0, 0, 0.5]], "relaxed_in": "r²SCAN", "starting_structure": "a calculated one from the Alexandria database"}, "ground_state": {"method": "r²SCAN", "program": "dft", "energy_above_hull_meV_per_atom": 56, "magnetic_order": "none"}, "notes_on_the_results": {"notes": ["The plasma frequency is 5.58 eV in the ab plane and 1.30 along c, with a root mean square of 4.62. On their own k-mesh, these sums have 0.21 states per eV and atom at the Fermi level.", "The resistivity times λ is 17.4 × 10⁻¹⁶ Ω m² in the ab plane and 187 along c, with a harmonic mean of 24.9."]}, "run_times": {"this_property": ["r²SCAN single point with band energies (10 atoms, 192 k-points, bands at 40 k-points): 26 s on 4 vCPUs (AMD EPYC).", "r²SCAN single point with band energies, 11 runs (10 atoms, 192 k-points): from 16 s (bands at 92 k-points) to 80 s (bands at 1,785 k-points) on 16 vCPUs (AMD EPYC), summing to 7.5 min.", "BoltzTraP2, band interpolation and Boltzmann transport, 5 runs (10 atoms, 6 bands): from 5 s (40 irreducible k-points) to 21 s (1,350 irreducible k-points) on 4 vCPUs, summing to 54 s.", "BoltzTraP2, band interpolation and Boltzmann transport (10 atoms, 6 bands, 3,570 irreducible k-points): 58 s on 32 vCPUs (Intel Xeon).", "Together these used 2.6 vCPU-hours."]}}